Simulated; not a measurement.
{"formula": "MnCl3", "space_group": "P-1", "property": "magnetic ground state among collinear orders", "method": {"name": "r²SCAN+U+rVV10 (U = 1.7 eV on Mn)", "program": "dft", "known_error": "On oxides and halides with a U in our tests, it told rightly whether a magnet has a net moment or is an antiferromagnet in 158 of 184, missed measured ordered moments by 0.3 μB on average, and gave an order to 10 of 11 that really have none. Its competing phases and elements may have used any of our builds. Put on one zero, their energies agreed within 0.13 meV per atom in nine of ten, but about one magnetic run in fifty ended in another state."}, "notes": ["The moments are spins alone, and a site's is that within a sphere whose radius is about 0.4 of its atom's shortest bond.", "A label such as Cl2 counts that element's sites, in the structure's order.", "In our tests on five chlorides and bromides, the gap in r²SCAN with a U was up to 1.5 eV too narrow."], "caution": "Some of these results are doubtful; see the notes after them.", "values": {"magnetic_order": "antiferromagnetic", "kind_of_order_is_decided_in_this_method": true, "net_moment_μB_per_formula_unit": 0.0, "site_moments_μB": {"Mn": [3.73, -3.73], "Cl2": [0.07, -0.07], "Cl3": [0.07, -0.07]}, "list_of_orders": [{"order": "the ground state's order (spins opposed in all of the Mn–Mn pairs at 3.46 Å, all at 3.57 Å, all at 5.74 Å, none at 6.61 Å, all at 6.63 Å and 1/3 at 6.66 Å)", "energy_meV_per_magnetic_atom": -15.3}, {"order": "spins opposed in all of the Mn–Mn pairs at 3.46 Å, all at 3.57 Å, none at 5.74 Å, all at 6.61 Å, none at 6.63 Å and 2/3 at 6.66 Å", "energy_meV_per_magnetic_atom": -15.1}, {"order": "spins opposed in all of the Mn–Mn pairs at 3.46 Å, half at 3.57 Å, all at 5.74 Å, none at 6.61 Å, all at 6.63 Å and none at 6.66 Å", "energy_meV_per_magnetic_atom": -10.8}, {"order": "spins opposed in all of the Mn–Mn pairs at 3.46 Å, half at 3.57 Å, none at 5.74 Å, none at 6.61 Å, all at 6.63 Å and all at 6.66 Å", "energy_meV_per_magnetic_atom": -10.4}, {"order": "parallel spins", "energy_meV_per_magnetic_atom": 0}]}, "structure": {"cell": {"a": 5.972, "b": 5.977, "c": 6.622, "alpha": 63.67, "beta": 90.56, "gamma": 64.46}, "sites": [["Mn", "2i", 0.1699, 0.1713, 0.499], ["Cl", "2i", 0.0579, 0.0212, 0.2622], ["Cl", "2i", 0.2417, 0.3264, 0.7363], ["Cl", "2i", 0.4072, 0.3204, 0.2628]], "relaxed_in": "r²SCAN+U+rVV10 (U = 1.7 eV on Mn)", "starting_structure": "a calculated one from the Open Quantum Materials Database"}, "ground_state": {"method": "r²SCAN+U+rVV10", "program": "dft", "energy_above_hull_meV_per_atom": 0}, "notes_on_the_results": {"notes": ["By their coarse meshes of k-points, the list's energies can be several meV off.", "Spins are opposed in all of the Mn–Mn pairs at 3.45 Å and in all at 3.57 Å. The spins form alternating (100) layers, 1.8 to 3.4 Å apart.", "This is the lowest state found from 16 collinear starts. The list's distances and energies, per Mn, are from rougher runs with fewer k-points, on the structure relaxed from parallel spins. With the two compared states relaxed and with the full k-points, this state lies 16.0 meV per Mn below parallel spins. The list leaves out further states, from −9.7 up.", "The electrons with a U may settle in several states, and this is the lowest that a search found in this cell."]}}